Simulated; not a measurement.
{"molecule": "VCl2", "what": "How vanadium dichloride ionises, takes up an electron and breaks into ions, in the gas", "formula": "Cl2V", "about": "Each species is calculated as one molecule in vacuum, in its lowest form found. Molecules are chosen to fill series, and some have never been made.", "series": ["The ions of MCl2, in the gas", "The ions of VX2, in the gas", "The ions of VClₙ, in the gas", "Ions by the loss of Cl from MCl2, in the gas", "Ions by the loss of X from VX2, in the gas", "Ions by the loss of Cl from VClₙ, in the gas"], "method": {"program": "PySCF 2.15.1, with density fitting. Our own code converges most of its orbitals, by direct minimisation, moves the atoms, and does some of its sums in a faster order.", "structures": "Relaxed in ωB97X-D3(BJ) and def2-TZVP (def2-SVP on C and H past 12 atoms), with core potentials beyond Kr, and with diffuse s and p functions for an anion. Differences of its forces gave the harmonic vibrations. Hirshfeld's charges and spins rest on spherical, spin-restricted Hartree–Fock atoms in their ground configurations, with fractional fillings.", "search": "A neutral's shapes, conformers and spins were searched with the learned potential OrbMol-v2, and then with DFT. Each ion was relaxed in its likely spins, first in def2-SVP, from the neutral's structure, from forms that the potential proposed and, with up to 8 atoms, from stretched and bent ones. It's the lowest form that any start reached, even if its bonds changed. Other isomers weren't searched for, and may lie lower.", "energies": "Differences of single points on those structures, with all electrons and scalar relativity (X2C), in x2c-TZVPPall with diffuse s, p and d functions (on H, x2c-TZVPall with a diffuse s). Each electronic state is the lowest found in ωB97X-D3(BJ), and the other methods start from it. Open shells are unrestricted, and so is a singlet where that was found to lower it. The main method is ωB97M-V, whose VV10 term is added after convergence, and B2GP-PLYP is a double hybrid. Each species has the spin that is lowest in ωB97M-V, unless all three other functionals put another lower. PBE0, and r²SCAN more so, tend to spread a hole or an extra electron too widely, which makes such ions too stable. An anion counts only if it holds its electron, in ωB97M-V and at its own structure, since the energy of one that doesn't depends on the basis.", "CCSD(T)": "On BHandHLYP's determinant of the same state, in x2c-QZVPPall with diffuse s to f functions (on H, x2c-TZVPPall with diffuse s and p). The empty orbitals are cut to the natural ones with fillings over about 10⁻⁴, and MP2 adds the rest. The valence is correlated, with the outer core of groups 1 to 12 and the filled d shell of groups 13 and 14. It isn't extrapolated to a complete basis.", "shared_terms": "Every method's value includes the same spin–orbit shift, from two-component X2C with Boettger's screening, in a split-valence basis, with 30% exact and 70% non-collinear Slater exchange, whose spin part is scaled where a transition metal's spin would otherwise change. In tests that scaling itself lowered a state by up to 0.14 eV (2% of an ionisation energy), and which states had it isn't recorded. The shift can also miss much of a degenerate level's lowering, which matters most in small radicals of heavy metals. Adiabatic values and thresholds are for 0 K, with the same unscaled zero-point energies. Vertical ones have none. An affinity is positive where the anion lies below the neutral.", "neutrals_whose_search_was_refined_in_PBE0-D3(BJ)_in_dft": ["VCl2", "VCl"]}, "checks_against_measurements": ["On 24 measured vertical ionisation energies of transition metals' compounds (d⁰ and d¹⁰ halides and oxides, metallocenes and two carbonyls), ωB97M-V is off by a mean of 0.22 eV (2.3%), which passes the limit of 5% that was set beforehand, as do its trends. It had no case like this one, so this counts as unchecked.", "On 23 measured adiabatic ionisation energies of transition metals' compounds (small oxides, carbonyls, Cp compounds and three monofluorides), ωB97M-V is off by a mean of 0.22 eV (2.9%), which passes the limit of 5% that was set beforehand, as do its trends. It had no case like this one, so this counts as unchecked.", "On 36 measured adiabatic electron affinities of transition metals' compounds (mostly oxides and carbonyls, with only two halides), ωB97M-V is off by a mean of 0.20 eV (9.8%), which passes the limit of 12% that was set beforehand, as do its trends. It had no case like this one, so this counts as unchecked.", "On 14 measured vertical detachment energies (two thirds of them of metal halides' closed-shell anions), ωB97M-V is off by a mean of 0.13 eV (2.7%), but that is too few to judge. It gave no value for 1 more. Its mean signed error is -2.0%, and its largest is 0.22 eV. Its differences between related molecules are 17% off, and 5 of the 5 that are clearly not zero have the right sign. The other methods' mean errors are PBE0-D3(BJ) 11.1% on 14, r²SCAN-D4 15.0% on 14, B2GP-PLYP-D3(BJ) 5.4% on 14, CCSD(T) 1.2% on 14.", "On 16 measured thresholds of dissociative ionisation (of halomethanes, three hydrides and three carbonyls), ωB97M-V is off by a mean of 0.25 eV (2.1%), which passes the limit of 3% that was set beforehand, as do its trends. It had no case like this one, so this counts as unchecked.", "Vertical affinities and the other thresholds have no check of their own."], "check_of_the_search": "120 of these molecules, of up to 25 atoms, were drawn at random and calculated again from other starts, with twice the search. Of 63 main-group ones, 59 kept their ionisation energies and adiabatic affinity within 0.05 eV (about 0.5% of an ionisation energy), and in 1 a value changed by over 0.2 eV or only one search found the ion. Of 57 with a transition metal, 54 kept their ionisation energies and adiabatic affinity within 0.05 eV (about 0.5% of an ionisation energy), and in none a value changed by over 0.2 eV or only one search found the ion.", "check_in_a_second_code": "Psi4 1.11 repeated ωB97M-V's single points for 56 small molecules drawn at random, from its own first guess and with no search for the electronic state. Of 99 adiabatic ionisation energies and affinities, 88 agree within 0.02 eV (about 0.2% of an ionisation energy, or 1% of an affinity), and 9 differ by over 0.1 eV. In 8 of those Psi4's total energies are the higher, as they would be if it stopped in a higher state. The median difference is 0.3 meV. ", "ionisation": {"vertical_ionisation_energy": {"eV": {"ωB97M-V": 9.42, "PBE0-D3(BJ)": 9.31, "r²SCAN-D4": 9.18, "B2GP-PLYP-D3(BJ)": 9.4, "CCSD(T)": 9.46}, "agreement": "They agree on its sign, and span 0.28 eV (3% of ωB97M-V's).", "of_which_eV": {"spin–orbit": 0.0}}, "adiabatic_ionisation_energy": {"eV": {"ωB97M-V": 9.15, "PBE0-D3(BJ)": 9.04, "r²SCAN-D4": 8.86, "B2GP-PLYP-D3(BJ)": 9.05, "CCSD(T)": 9.09}, "agreement": "They agree on its sign, and span 0.29 eV (3% of ωB97M-V's).", "of_which_eV": {"zero-point": 0.01, "spin–orbit": 0.0}}, "the_ion's_relaxation_from_the_neutral's_structure_in_ωB97M-V_eV": -0.29, "the_orbital_that_is_emptied_in_ωB97M-V": {"percent_on": {"V 3d": 62, "V 4s": 27, "Cl 3p": 10}, "rms_radius_Å": 1.4, "without_that_electron_it_is_a": "triplet"}}, "attachment": {"vertical_electron_affinity": {"eV": {"ωB97M-V": 1.33, "PBE0-D3(BJ)": 1.45, "r²SCAN-D4": 1.41, "B2GP-PLYP-D3(BJ)": 1.36, "CCSD(T)": 1.29}, "agreement": "They agree on its sign, and span 0.16 eV (12% of ωB97M-V's).", "of_which_eV": {"spin–orbit": 0.0}}, "adiabatic_electron_affinity": {"eV": {"ωB97M-V": 1.56, "PBE0-D3(BJ)": 1.62, "r²SCAN-D4": 1.57, "B2GP-PLYP-D3(BJ)": 1.54, "CCSD(T)": 1.42}, "agreement": "They agree on its sign, and span 0.20 eV (13% of ωB97M-V's).", "of_which_eV": {"zero-point": 0.01, "spin–orbit": 0.01}}, "anion's_vertical_detachment_energy": {"eV": {"ωB97M-V": 1.77, "PBE0-D3(BJ)": 1.89, "r²SCAN-D4": 1.83, "B2GP-PLYP-D3(BJ)": 1.76, "CCSD(T)": 1.73}, "agreement": "They agree on its sign, and span 0.16 eV (9% of ωB97M-V's).", "of_which_eV": {"spin–orbit": 0.01}}, "the_ion's_relaxation_from_the_neutral's_structure_in_ωB97M-V_eV": -0.2, "the_extra_electron's_orbital_in_the_relaxed_anion_in_ωB97M-V": {"percent_on": {"V 3d": 88, "Cl 3p": 10}, "rms_radius_Å": 1.2, "without_that_electron_it_is_a": "quartet"}}, "breaking": {"a_threshold_is": "The least energy that an electron has to bring, for two parts at rest in their lowest forms. An ion can appear later than that, since no barrier or rate of breaking is calculated, and attachment happens only at the molecule's resonances, which aren't calculated either. A negative threshold means that the step gives out energy. To break a bond into neutrals or an ion pair, an electron usually has to excite the molecule first, which can take several eV more than the energy given. Only the breaks that are listed were calculated, and another, such as one within a ligand or the loss of H2 or HX, may need less.", "breaks": [{"parts": [{"species": "VCl", "name": "vanadium monochloride", "spins": {"VCl": "quintet", "VCl⁺": "quartet", "VCl⁻": "quartet"}, "in_ωB97M-V_eV": {"adiabatic ionisation energy": 7.39, "adiabatic electron affinity": 1.17}}, {"species": "Cl", "name": "chlorine atom", "spins": {"Cl": "doublet", "Cl⁺": "triplet", "Cl⁻": "singlet"}, "in_ωB97M-V_eV": {"adiabatic ionisation energy": 12.99, "adiabatic electron affinity": 3.59}}], "thresholds": [{"bond dissociation energy at 0 K": "VCl2 → VCl + Cl", "eV": {"ωB97M-V": 4.74, "PBE0-D3(BJ)": 4.71, "r²SCAN-D4": 4.75, "B2GP-PLYP-D3(BJ)": 4.79, "CCSD(T)": 4.99}, "agreement": "They agree on its sign, and span 0.28 eV (6% of ωB97M-V's).", "of_which_eV": {"zero-point": -0.03, "spin–orbit": -0.04}}, {"dissociative ionisation": "e⁻ + VCl2 → VCl⁺ + Cl + 2 e⁻", "eV": {"ωB97M-V": 12.13, "PBE0-D3(BJ)": 12.2, "r²SCAN-D4": 12.32, "B2GP-PLYP-D3(BJ)": 12.16, "CCSD(T)": 12.34}, "agreement": "They agree on its sign, and span 0.21 eV (2% of ωB97M-V's).", "of_which_eV": {"zero-point": -0.02, "spin–orbit": -0.04}, "dissociation_energy_of_VCl2⁺_into_these_in_ωB97M-V_eV": 2.98}, {"dissociative ionisation": "e⁻ + VCl2 → VCl + Cl⁺ + 2 e⁻", "eV": {"ωB97M-V": 17.72, "PBE0-D3(BJ)": 17.68, "r²SCAN-D4": 17.78, "B2GP-PLYP-D3(BJ)": 17.68, "CCSD(T)": 17.89}, "agreement": "They agree on its sign, and span 0.21 eV (1% of ωB97M-V's).", "of_which_eV": {"zero-point": -0.03, "spin–orbit": -0.01}, "dissociation_energy_of_VCl2⁺_into_these_in_ωB97M-V_eV": 8.58}, {"dissociative attachment": "e⁻ + VCl2 → VCl⁻ + Cl", "eV": {"ωB97M-V": 3.57, "PBE0-D3(BJ)": 3.76, "r²SCAN-D4": 3.89, "B2GP-PLYP-D3(BJ)": 3.65, "CCSD(T)": 3.69}, "agreement": "They agree on its sign, and span 0.32 eV (9% of ωB97M-V's).", "of_which_eV": {"zero-point": -0.04, "spin–orbit": -0.04}, "dissociation_energy_of_VCl2⁻_into_these_in_ωB97M-V_eV": 5.13}, {"dissociative attachment": "e⁻ + VCl2 → VCl + Cl⁻", "eV": {"ωB97M-V": 1.15, "PBE0-D3(BJ)": 1.19, "r²SCAN-D4": 1.18, "B2GP-PLYP-D3(BJ)": 1.28, "CCSD(T)": 1.46}, "agreement": "They agree on its sign, and span 0.31 eV (27% of ωB97M-V's).", "of_which_eV": {"zero-point": -0.03, "spin–orbit": 0.0}, "dissociation_energy_of_VCl2⁻_into_these_in_ωB97M-V_eV": 2.71}, {"ion pair": "e⁻ + VCl2 → VCl⁺ + Cl⁻ + e⁻", "eV": {"ωB97M-V": 8.55, "PBE0-D3(BJ)": 8.68, "r²SCAN-D4": 8.75, "B2GP-PLYP-D3(BJ)": 8.65, "CCSD(T)": 8.81}, "agreement": "They agree on its sign, and span 0.26 eV (3% of ωB97M-V's).", "of_which_eV": {"zero-point": -0.02, "spin–orbit": 0.0}}]}], "notes": ["In ωB97M-V the lowest dissociative ionisation here is e⁻ + VCl2 → VCl⁺ + Cl + 2 e⁻, at 12.13 eV. It's the lowest in the other methods too.", "In ωB97M-V the lowest dissociative attachment here is e⁻ + VCl2 → VCl + Cl⁻, at 1.15 eV. It's the lowest in the other methods too."]}, "structures": [{"species": "VCl2", "spin": "quartet", "⟨S²⟩_in_ωB97M-V": 3.76, "spins_relaxed": ["doublet", "quartet"], "in_ωB97X-D3(BJ)": {"parts": [{"part": "V", "count": 1, "Hirshfeld_charge_e": 0.46, "Hirshfeld_spin": 2.98}, {"part": "Cl", "count": 2, "distances_Å": {"V–Cl": 2.205}, "Hirshfeld_charge_e": -0.23, "Hirshfeld_spin": 0.01}], "angles_degrees": {"Cl–V–Cl": [180]}, "zero_point_energy_eV": 0.056, "harmonic_wavenumbers_cm⁻¹": "36 40 336 493", "atoms_Å": "V 0.000 0.000 0.000; Cl -1.012 1.140 1.592; Cl 1.010 -1.140 -1.594"}}, {"species": "VCl2⁺", "spin": "triplet", "⟨S²⟩_in_ωB97M-V": 2.03, "spins_relaxed": ["singlet", "triplet", "quintet"], "electronic_energies_of_other_low_spins_over_this_one_eV": {"singlet": {"ωB97M-V": 0.44, "PBE0-D3(BJ)": 0.37, "r²SCAN-D4": 0.31, "B2GP-PLYP-D3(BJ)": 0.4, "note": "This is a mixture of spins (⟨S²⟩ is 1.00 in ωB97M-V), so the pure singlet's gap may differ much. It's probably about twice as large."}}, "starts_relaxed": {"by the learned potential": 24, "by DFT": 12}, "in_ωB97X-D3(BJ)": {"parts": [{"part": "V", "count": 1, "Hirshfeld_charge_e": 0.88, "Hirshfeld_spin": 2.11}, {"part": "Cl", "count": 2, "distances_Å": {"V–Cl": 2.077}, "Hirshfeld_charge_e": 0.06, "Hirshfeld_spin": -0.05}], "angles_degrees": {"Cl–V–Cl": [133]}, "zero_point_energy_eV": 0.069, "harmonic_wavenumbers_cm⁻¹": "57 471 592", "atoms_Å": "V 0.000 0.000 0.000; Cl -1.577 0.539 1.241; Cl 0.208 -1.422 -1.500"}}, {"species": "VCl2⁻", "spin": "quintet", "⟨S²⟩_in_ωB97M-V": 6.0, "spins_relaxed": ["singlet", "triplet", "quintet"], "electronic_energies_of_other_low_spins_over_this_one_eV": {"triplet": {"ωB97M-V": 0.19, "PBE0-D3(BJ)": 0.63, "r²SCAN-D4": 0.55, "B2GP-PLYP-D3(BJ)": 0.51}}, "starts_relaxed": {"by the learned potential": 48, "by DFT": 18}, "in_ωB97X-D3(BJ)": {"parts": [{"part": "V", "count": 1, "Hirshfeld_charge_e": -0.1, "Hirshfeld_spin": 3.85}, {"part": "Cl", "count": 2, "distances_Å": {"V–Cl": 2.343}, "Hirshfeld_charge_e": -0.45, "Hirshfeld_spin": 0.07}], "angles_degrees": {"Cl–V–Cl": [180]}, "zero_point_energy_eV": 0.046, "harmonic_wavenumbers_cm⁻¹": "34 77 259 369", "atoms_Å": "V 0.000 0.000 0.000; Cl -1.075 1.200 1.701; Cl 1.074 -1.200 -1.702"}}], "run_times": ["ωB97X-D3(BJ) relaxations of a neutral species, with its vibrations, and its single points in four functionals and with spin–orbit coupling, and its ions at that structure, its Hartree–Fock orbitals and its dipole in small fields, in PySCF, 3 runs (1 to 3 atoms): 20 to 457 s each on 4 vCPUs (AMD EPYC).", "CCSD(T) in a quadruple-zeta basis, in PySCF, 6 runs (3 atoms): 117 to 388 s each on 8 vCPUs (AMD EPYC).", "search over the ions' shapes, conformers and spins, with the learned potential OrbMol-v2 (3 atoms): 15 s on 4 vCPUs (AMD EPYC).", "ωB97X-D3(BJ) relaxations of a cation, with its vibrations, and its single points in four functionals and with spin–orbit coupling, in PySCF, 3 runs (1 to 3 atoms): 14 to 459 s each on 4 vCPUs (AMD EPYC).", "ωB97X-D3(BJ) relaxations of an anion, with its vibrations, and its single points in four functionals and with spin–orbit coupling, in PySCF, 3 runs (1 to 3 atoms): 13 to 541 s each on 4 vCPUs (AMD EPYC).", "CCSD(T) in a quadruple-zeta basis, in PySCF, 6 runs (1 to 2 atoms): 6 to 244 s each on 4 vCPUs (AMD EPYC)."]}